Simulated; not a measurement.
{"formula": "BiSbO4", "space_group": "C2/c", "property": "elastic stiffness", "method": {"name": "r²SCAN, from the stresses under strains of about 1% with the atoms relaxed, at 0 K", "program": "dft", "known_error": "In our tests of r²SCAN on semiconductors and insulators without moments, the bulk modulus was typically 6% from the measured one (167 crystals), and the shear modulus 4%, mostly too high (57)."}, "notes": ["The constants are the independent ones, in Voigt's notation, with x along a and y in the plane of a and b.", "The first three moduli are a polycrystal's, as Hill's means of Reuss's and Voigt's bounds, and they give the sound speeds and the Debye temperature. The hydrostatic bulk modulus is a single crystal's, in the limit of zero pressure. The minimum conductivity is Cahill's estimate of what vibrations alone would carry in the same solid fully disordered, at high temperature, and isn't the crystal's.", "An elastically stable crystal can still have unstable vibrations.", "The values leave out spin–orbit coupling.", "The remaining notes are on the crystal's structure and ground state.", "A crystal with this formula and space group has been made, but this one began from another, predicted structure, and needn't have the same arrangement of atoms.", "With spin–orbit coupling a gap in r²SCAN is usually too narrow, so it needn't be nearer the real one than the gap without."], "structure": {"cell": {"a": 7.124, "b": 11.054, "c": 5.034, "beta": 125.39}, "sites": [["Bi", "4e", 0, 0.1526, 0.25], ["Sb", "4e", 0, 0.5849, 0.25], ["O", "8f", 0.152, 0.2899, 0.6612], ["O", "8f", 0.2064, 0.462, 0.2172]], "relaxed_in": "r²SCAN", "starting_structure": "a calculated one from the Alexandria database"}, "values": {"bulk_modulus_GPa": 123, "shear_modulus_GPa": 64.2, "young_modulus_GPa": 164, "poisson_ratio": 0.28, "elastically_stable": true, "elastic_constants_GPa": {"C11": 250, "C12": 63.1, "C13": 90.2, "C22": 191, "C23": 86.1, "C33": 220, "C44": 62.1, "C55": 69.9, "C66": 62.9, "C15": -16.4, "C25": -10.9, "C35": -33.0, "C46": -21.1}, "density_g_per_cm3": 8.11, "hydrostatic_bulk_modulus_GPa": 120, "bulk_modulus_bounds_GPa": [120, 127], "shear_modulus_bounds_GPa": [61.4, 67.1], "universal_anisotropy_index": 0.52, "bulk_over_shear_modulus": 1.92, "young_moduli_along_x_y_z_GPa": [208, 154, 155], "linear_compressibilities_along_x_y_z_per_TPa": [2.35, 3.42, 2.59], "longitudinal_sound_speed_km_per_s": 5.07, "transverse_sound_speed_km_per_s": 2.81, "mean_sound_speed_km_per_s": 3.13, "debye_temperature_K": 392, "minimum_lattice_thermal_conductivity_W_per_m_K": 1.1}, "ground_state": {"method": "r²SCAN", "program": "dft", "energy_above_hull_meV_per_atom": 61, "magnetic_order": "none"}, "notes_on_the_results": {"notes": ["The remaining notes are on the crystal's structure and ground state.", "The crystal lies 61 meV per atom above another structure of this formula, a measured one (COD 1558107) in space group C2/c too but with its atoms arranged differently.", "Without spin–orbit coupling, a wide gap in r²SCAN of an oxide of Bi is typically within about 10% of the measured edge of absorption."]}, "run_times": {"this_property": ["r²SCAN relaxation in a fixed cell for the elastic constants, 9 runs (12 atoms, 120 k-points): from 9 s to 17 s (both of those: 5 steps) on 16 vCPUs, summing to 1.8 min."]}}